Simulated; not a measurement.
{"formula": "Ba4Bi2O", "space_group": "I4/mmm", "property": "Seebeck coefficient against doping and temperature", "of": {"carriers": "holes"}, "method": {"name": "Boltzmann equation at a constant relaxation time, on HSE06's bands with spin–orbit coupling, as our own script fitted them to its levels and r²SCAN's", "program": "The DFT code and BoltzTraP2 26.3.1", "known_error": "In our tests on 16 doped crystals with gaps under 1 eV in r²SCAN, it missed 66 measured coefficients by 20 μV/K in the median, and nine in ten by under 70. Our checks add no k-points between the lines that a note describes, so a value can occasionally be off by several times what they show, above all where many bands cross near an edge, as in a supercell."}, "notes": ["Each mass is that of one parabolic band with as many holes and the same conductivity or Seebeck coefficient. Those are of the holes alone, and count the undoped crystal's own among them.", "While one sign of carrier conducts, the coefficient depends on how the relaxation time changes with energy, and not on its length. The second set of values has scattering in proportion to the density of states, which in doped crystals missed measurements by more, nearly always falling short, and sometimes had the wrong sign.", "The highest power factor is sought among the dopings of 10¹⁷ to 10²¹ per cm³ that give the coefficient the carriers' own sign, and leave the Fermi level within 0.5 eV of the gap.", "Doping only moves the Fermi level in the static crystal's bands, which is crude at 10²¹ per cm³. Phonon drag and polarons are left out, and whether the crystal can be so doped or so heated isn't calculated.", "The remaining notes are on the crystal's structure and ground state.", "The ground state's two gaps alone don't show whether spin–orbit coupling has inverted the bands.", "Without spin–orbit coupling, the gap in r²SCAN+rVV10 of a compound of Pb, Bi or Po can be far wider than the real one, as it is in PbTe and Bi₂Te₃.", "With spin–orbit coupling a gap in r²SCAN+rVV10 is usually too narrow, unless the bands are inverted, so it needn't be nearer the real one than the gap without."], "caution": "Some of these results are doubtful; see the notes after them.", "structure": {"cell": {"a": 5.285, "c": 18.475}, "sites": [["Ba", "4c", 0, 0.5, 0], ["Ba", "4e", 0, 0, 0.1693], ["Bi", "4e", 0, 0, 0.3615], ["O", "2a", 0, 0, 0]], "relaxed_in": "r²SCAN+rVV10", "starting_structure": "a calculated one from the Open Quantum Materials Database"}, "values": {"net_doping_per_cm3": [1e+18, 1e+19, 1e+20, 1e+21], "seebeck_coefficient_microvolt_per_K": {"300 K": [350, 170, 41, null], "600 K": [427, 251, 92, null], "900 K": [154, 294, 137, 54]}, "seebeck_coefficient_with_scattering_by_density_of_states_microvolt_per_K": {"300 K": [283, 110, 2, null], "600 K": [353, 188, 31, null], "900 K": [36, 218, 63, -27]}, "seebeck_coefficient_by_axis_microvolt_per_K": {"a": {"300 K": [350, 170, 40, null], "600 K": [428, 251, 89, null], "900 K": [169, 293, 134, 55]}, "c": {"300 K": [310, 123, null, null], "600 K": [362, 314, 245, null], "900 K": [-190, 354, 258, 36]}}, "conductivity_over_relaxation_time_1e18_per_ohm_m_s": {"300 K": [0.16, 1.5, 9.3, null], "600 K": [0.13, 1.2, 8.3, null], "900 K": [0.25, 0.94, 7.1, 29]}, "conductivity_over_relaxation_time_by_axis_1e18_per_ohm_m_s": {"a": {"300 K": [0.23, 2.2, 14, null], "600 K": [0.19, 1.7, 12, null], "900 K": [0.36, 1.4, 10, 40]}, "c": {"300 K": [0.0062, 0.049, null, null], "600 K": [0.0047, 0.039, 0.46, null], "900 K": [0.032, 0.055, 0.6, 6.2]}}, "undoped_seebeck_coefficient_microvolt_per_K": {"300 K": 82, "600 K": 37, "900 K": 13}, "undoped_seebeck_coefficient_with_scattering_by_density_of_states_microvolt_per_K": {"300 K": -165, "600 K": -106, "900 K": -80}, "undoped_seebeck_coefficient_by_axis_microvolt_per_K": {"a": {"300 K": 117, "600 K": 63, "900 K": 31}, "c": {"300 K": -682, "600 K": -450, "900 K": -296}}, "undoped_conductivity_over_relaxation_time_1e18_per_ohm_m_s": {"300 K": 0.00011, "600 K": 0.029, "900 K": 0.24}, "undoped_conductivity_over_relaxation_time_by_axis_1e18_per_ohm_m_s": {"a": {"300 K": 0.00016, "600 K": 0.042, "900 K": 0.33}, "c": {"300 K": 1.4e-05, "600 K": 0.0044, "900 K": 0.04}}, "undoped_carriers_of_each_sign_per_cm3": {"300 K": 360000000000000.0, "600 K": 1.2e+17, "900 K": 1.2e+18}, "fermi_level_below_the_valence_band_top_eV": {"300 K": [-0.04, 0.04, 0.18, null], "600 K": [-0.14, -0.02, 0.16, null], "900 K": [-0.23, -0.09, 0.13, 0.49]}, "conductivity_mass_in_electron_masses": {"300 K": [0.18, 0.19, 0.3, null], "600 K": [0.23, 0.24, 0.34, null], "900 K": [0.3, 0.31, 0.4, 0.97]}, "seebeck_mass_in_electron_masses": {"300 K": [0.33, 0.34, 0.3, null], "600 K": [0.34, 0.34, 0.35, null], "900 K": [0.36, 0.37, 0.39, 0.6]}, "highest_power_factor_over_relaxation_time_1e10_W_per_m_K2_s": {"300 K": 4.3, "600 K": 8.9, "900 K": 14}, "doping_at_that_power_factor_per_cm3": {"300 K": 1e+19, "600 K": 3e+19, "900 K": 7e+19}, "seebeck_coefficient_at_that_power_factor_microvolt_per_K": {"300 K": 144, "600 K": 166, "900 K": 161}, "gap_of_these_bands_eV": 0.48}, "ground_state": {"method": "r²SCAN+rVV10", "program": "dft", "energy_above_hull_meV_per_atom": 0, "magnetic_order": "none"}, "notes_on_the_results": {"notes": ["The bands are r²SCAN's, corrected by a fit to HSE06's own levels at 40 k-points. Near the edges the fit misses a point that is left out of it by about 5 meV, on average.", "The bands have a gap of 0.48 eV, against a gap of 0.36 eV in r²SCAN with spin–orbit coupling.", "Within 0.3 eV of their top, the valence bands have maxima at the zone-boundary point k = (0, 0, 1) (one valley) and at Γ (one valley, 0.22 eV lower). Here k is in the reciprocal axes of the conventional cell. Valleys with a barrier of under 15 meV between them count as one. Where two bands cross, the interpolation can make the crossing look like a valley.", "The sums count the calculated bands' states within 1.2 eV of the band edges, with BoltzTraP2's limit on the Fermi function's argument (fd._FD_XMAX) set to 60. For the second set, our script finds the mean squared velocity at each energy in bins of 0.005 meV, on up to eight randomly shifted k-meshes.", "BoltzTraP2 interpolated the bands from 199 k-points that symmetry leaves distinct, and misses further points near the edges by about 1 meV. The crystal's lattice planes lie up to 9.2 Å apart, so each k-point near a band edge was put on a line of 12 across the zone, at right angles to those planes. As a check, the sums were repeated with lines of half as many, and with a Fourier series that is smoother from one line to the next, each time with other random shifts. That changes the given tables of Seebeck coefficients and conductivities by 1% or less, with a coefficient's size taken as at least 86 μV/K and at most 500. The values along an axis are null wherever it conducts under 2% as well as the best, since the fit's errors of a few meV can exceed the bands' own dispersion along it.", "The undoped crystal's own electrons and holes change the coefficient by 10 μV/K or more up to 10¹⁸ per cm³ at 600 K and up to 10¹⁹ at 900 K, and the second set's often at heavier doping and lower temperature too. Those values hang on the gap, and on giving electrons and holes the same relaxation time.", "The undoped values hang on the gap, and the coefficient above all on the assumption that electrons and holes have the same relaxation time. At 300, 600 and 900 K the two sets disagree even in its sign, so the bands alone don't settle it. At 300 K they hold only for a perfect crystal, since a real one's defects can outnumber so few carriers.", "A Seebeck coefficient is also null where the Fermi level would lie over 0.5 eV beyond the gap, which wasn't calculated.", "The values without an axis are for grains of all orientations side by side. It can conduct under 5% as well along c as it does at best, so the coefficient there is of little use, and a few carriers of the other sign can set it."]}, "run_times": {"this_property": ["r²SCAN single point, 2 runs (7 atoms): 6 s (36 k-points) and 8 s (147 k-points) on 4 vCPUs (AMD EPYC).", "r²SCAN single point with band energies, 2 runs (7 atoms, 100 k-points): 7 s (bands at 3 k-points) and 14 s (bands at 59 k-points) on 4 vCPUs (AMD EPYC).", "r²SCAN+SOC single point with band energies, 5 runs (7 atoms, 64 k-points): from 10 s (bands at 20 k-points) to 16 s (bands at 43 k-points) on 16 vCPUs (AMD EPYC), summing to 59 s.", "r²SCAN+SOC single point with band energies (7 atoms, 64 k-points, bands at 6 k-points): 17 s on 4 vCPUs (AMD EPYC).", "Gaussian-process model of a hybrid's correction to the bands, 3 runs: 1 to 2 s each on 4 vCPUs (AMD EPYC), summing to 4 s.", "HSE06+SOC single point with band energies, 2 runs (7 atoms, 25 k-points, light settings): 68 s (bands at 19 k-points) and 76 s (bands at 15 k-points) on 16 vCPUs (AMD EPYC).", "r²SCAN+SOC single point with band energies (7 atoms, 64 k-points, bands at 97 k-points): 25 s on 16 vCPUs (Intel Xeon).", "BoltzTraP2, band interpolation and Boltzmann transport, 3 runs (7 atoms, 10 bands): from 12 s (199 irreducible k-points) to 15 s (159 irreducible k-points) on 4 vCPUs (AMD EPYC), summing to 42 s.", "BoltzTraP2, band interpolation and search for valleys (7 atoms, 10 bands, 108 irreducible k-points): 5 s on 4 vCPUs (AMD EPYC).", "Together these used 68 vCPU-minutes."]}}